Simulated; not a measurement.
{"material": "amorphous Si₄₇B₃₄P₁₉ oxide", "nominal_atomic_percent": {"B": 11.62, "O": 65.81, "P": 6.5, "Si": 16.07}, "how_its_cells_were_made": "The learned potential PET-MAD-S 1.6 cooled 6 melts of about 100 atoms (starting temperature 4000 to 4500 K) at 110 to 120 K/ps, with its pressure corrected to DFT's, to 45% of their starting temperature, and then to 300 K in a few ps. VASP, in r²SCAN+rVV10 without spin, then relaxed each glass's atoms and volume at 0 K. Springs kept the hot anions from pairing. So fast a quench leaves more disorder than a real glass has, and the composition may really crystallise or unmix.", "cell": "Number 1 of 6. One cell's values scatter about the glass's.", "atoms_in_the_cell": {"B": 12, "O": 65, "P": 6, "Si": 16}, "structure": {"method": "A learned potential's quench, last relaxed in r²SCAN+rVV10 by our DFT code.", "cubic_cell_side_angstrom": 11.264, "positions_angstrom": {"B": [[6.01, 9.89, 2.41], [4.79, 6.55, 10.54], [10.81, 9.73, 7.2], [1.26, 5.19, 7.34], [1.65, 9.59, 8.4], [5.26, 2.8, 9.41], [5.76, 4.46, 11.16], [8.66, 2.44, 11.06], [10.21, 10.78, 10.62], [7.4, 7.58, 6.45], [6.01, 8.7, 4.64], [3.84, 10.63, 7.82]], "O": [[5.61, 5.5, 10.28], [3.45, 7.54, 2.47], [6.51, 9.4, 3.59], [2.71, 9.6, 3.96], [11.04, 11.04, 0.41], [8.21, 7.97, 7.53], [0.7, 4.13, 7.97], [9.75, 6.1, 6.94], [6.03, 2.03, 1.89], [4.76, 8.19, 4.74], [1.11, 5.42, 3.49], [3.72, 0.11, 6.7], [3.16, 4.77, 4.91], [2.05, 2.17, 6.91], [6.8, 10.8, 1.75], [8.96, 4.65, 4.94], [9.76, 0.84, 2.38], [3.8, 6.83, 9.56], [0.65, 2.26, 1.81], [0.83, 10.15, 7.45], [9.79, 10.61, 7.18], [10.8, 1.82, 7.56], [10.04, 3.24, 3.3], [2.78, 4.53, 9.94], [7.89, 1.34, 0.13], [9.63, 2.87, 0.65], [2.6, 0.55, 2.36], [6.84, 8.56, 5.73], [2.42, 7.13, 4.88], [10.61, 8.39, 6.97], [2.87, 2.36, 0.42], [8.46, 3.11, 9.88], [9.41, 9.65, 10.64], [10.13, 0.38, 9.59], [8.57, 7.51, 0.55], [9.58, 9.45, 1.85], [6.0, 4.62, 1.22], [1.82, 0.58, 4.86], [4.8, 7.19, 0.44], [0.45, 10.47, 3.01], [1.06, 5.38, 6.01], [8.22, 2.21, 4.84], [3.1, 0.21, 10.34], [5.63, 3.2, 10.67], [7.75, 3.84, 2.92], [4.89, 10.9, 8.72], [4.02, 2.31, 9.19], [7.29, 6.24, 6.17], [2.02, 6.11, 8.04], [4.78, 9.56, 1.93], [6.16, 2.8, 8.4], [1.4, 2.0, 9.44], [1.08, 9.08, 9.52], [5.48, 0.51, 10.96], [8.28, 1.37, 7.94], [8.22, 4.02, 7.43], [3.91, 2.2, 5.13], [3.0, 9.64, 8.22], [2.4, 8.72, 0.55], [11.1, 8.15, 0.43], [2.89, 3.12, 2.88], [5.27, 3.87, 3.66], [1.49, 6.63, 10.43], [10.05, 7.27, 9.18], [4.54, 9.42, 10.75]], "P": [[1.88, 5.67, 4.69], [8.69, 3.36, 4.08], [9.66, 7.42, 7.79], [2.53, 5.91, 9.53], [4.51, 10.81, 10.24], [9.58, 8.55, 0.53]], "Si": [[1.22, 8.18, 10.87], [7.78, 2.83, 8.42], [0.92, 2.53, 7.98], [3.93, 8.41, 1.11], [8.51, 5.19, 6.4], [10.54, 10.76, 1.96], [3.35, 8.12, 3.94], [6.23, 3.56, 2.41], [3.8, 3.47, 4.14], [2.24, 2.06, 1.87], [10.33, 2.31, 2.0], [6.56, 0.87, 0.9], [1.91, 10.91, 3.53], [2.82, 1.87, 10.17], [9.74, 0.72, 8.05], [2.87, 1.24, 5.91]]}}, "density": {"method": "The volume that VASP's r²SCAN+rVV10 gave after the learned potential's quench.", "known_error": "It was 4% from the measured density (root mean square) in 45 oxide glasses and dense films.", "g_per_cm3": 2.1}, "thermal_conductivity": {"method": "Calculated by the harmonic theory of Allen and Feldman, in r²SCAN+rVV10 without spin, by our plane-wave PAW DFT code. That relaxed the cell's atoms again at its volume, to 0.003 eV/Å, and found its force constants by perturbation theory, at 500 eV and Γ. They were interpolated to 4×4×4 wavevectors, with the long-ranged forces of the Born charges. A mode's diffusivity sums its couplings to the others by the heat flux, and we gave that sum's delta function a Gaussian's standard deviation of 1.7 meV, which is four spacings of the lower half of the modes. The modes have Bose–Einstein statistics, and the structure is frozen at every temperature. Anharmonicity, the long free paths of sound waves, any electrons' heat and a film's interfaces are left out.", "known_error": "It usually reads low, and it failed its check on films. For about 55 bulk oxide glasses at room temperature, it gave a median 0.8 of the measured value, and 0.65 to 1.1 for eight in ten. About a quarter of those were measured as diffusivities, which we multiplied by our own heat capacities. For 19 oxide and nitride films the median was 0.8 too, but that range was 0.5 to 1.6, and it predicted the changes between one laboratory's films no better than assuming none. In–Zn and In–Ga–Zn oxides read 0.45 to 0.75, and no oxide of Hf or Zr could be checked. Other temperatures are nearly unchecked, and the cold values can be much lower still, as Si₃N₄'s was at 100 K.", "at_300_k_w_per_m_k": 0.644, "along_x_y_and_z_at_300_k_w_per_m_k": [0.545, 0.667, 0.721], "by_temperature_w_per_m_k": {"100 K": 0.311, "150 K": 0.432, "200 K": 0.522, "250 K": 0.591, "300 K": 0.644, "400 K": 0.722, "500 K": 0.773, "600 K": 0.809}}, "dielectric_response": {"method": "Perturbation theory in r²SCAN+rVV10 by our DFT code, on a shifted 2×2×2 mesh, with the ions' part from the harmonic modes at Γ. One soft mode can dominate that part in a cell.", "known_error": "These weren't themselves checked against measurements. In 356 oxide cells both constants were a median 2% above those of a method in VASP, whose static constant erred by about 25% against measured oxides. That one was 1.6 to 1.8 times too high for five of nine films with much La or Zr, and only 0.4 to 0.6 of the four highest measured constants, those of Nb₂O₅, SrTa₂O₆, LaLuO₃ and a bismuth borate.", "electronic_dielectric_constant": 2.12, "static_dielectric_constant": 3.86, "mean_born_charges_e": {"B": 2.22, "O": -1.53, "P": 3.31, "Si": 3.31}}, "run_times": ["r²SCAN+rVV10 relaxation, perturbation theory with a field and Allen–Feldman sums in our DFT code (99 atoms): 388 s on 16 vCPUs (AMD EPYC)."]}